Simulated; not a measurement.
{"formula": "InAl3P4", "space_group": "P-43m", "property": "a dopant's or impurity's charge states, levels and formation energy", "of": {"defect": "Ni on Al's site"}, "series": ["Guests on Al's site in InAl3P4 (P-43m)", "Ni on Al's site in different crystals"], "results": {"r²SCAN": {"method": {"name": "r²SCAN supercell at one k-point, searched from several starting structures in PBEsol, corrected for its size, and set against HSE06's band edges, with the energies of the states that are stable or nearly so from a larger supercell of 96 atoms", "program": "VASP 6.6.1 for the supercells and the alignment of the band edges, and our DFT code for the host's permittivities, gap in HSE06 and competing phases, with our own scripts for the search, the relaxations and the size correction", "known_error": "As it's run here, against 45 measured levels of 3d metals on a site (19 in Si or Ge), this method was 0.21 eV off on average, or 17% of the gap (101% at worst), and mostly too high, where guessing mid-gap is 24% off. Any that it didn't find in the gap (8) count as at its edge. That missed our pass mark, since it often mistook the change from one guest to another. As it's run here, 30 levels of 3d metals were 0.19 eV from measured ones on average, or 22% of their mean depth, and mostly too high. Any that it didn't find in the gap (1) count as at its edge. The tests of the method as it's run here weren't blind: the calculation, and our rules for which values count, were refined after results on those cases had been seen, though nothing was fitted to them. With earlier builds and no larger supercell, a blind test passed our mark on 28 levels of Ti to Cu, nearly all in tetrahedral semiconductors, whose depths were 0.18 eV from measured ones on average (21% of the mean depth), though both in gaps of over 3.5 eV were 0.8 eV too high. Formation energies were checked only for 8 interstitial 3d metals in Si, and were 0.43 eV (16%) from measured ones on average, and mostly too low.", "formation_energies": "They are VASP's, all lowered by 0.04 eV, which is our DFT code's difference from it on single points at a charge of −1, each with its own elements. That is because VASP's PAW files here are lighter."}, "values": {"host_band_gap_in_HSE06_eV": 2.4, "stable_charges": [2, 1, 0, -1, -2], "transition_levels": [{"charges": "+2/+1", "above_valence_band_eV": 0.09, "below_conduction_band_eV": 2.31}, {"charges": "+1/0", "above_valence_band_eV": 0.25, "below_conduction_band_eV": 2.15}, {"charges": "0/-1", "above_valence_band_eV": 1.0, "below_conduction_band_eV": 1.41}, {"charges": "-1/-2", "above_valence_band_eV": 2.07, "below_conduction_band_eV": 0.33}], "formation_energy_with_fermi_level_at_valence_band_top_eV": {"+2": 1.57, "+1": 1.67, "0": 1.92, "-1": 2.92, "-2": 4.99, "-3": 7.86}, "formation_energy_with_fermi_level_in_mid_gap_eV": 1.71, "growth_for_these_energies": {"favours_the_defect": "most", "chemical_potentials_from_elements_at_0_K_eV": {"Ni": -0.66, "Al": -1.19}, "in_equilibrium_with": ["the phases into which the crystal would decompose, in its place", "solid NiP₂ from the Materials Project", "solid Ni₅P₄ from the Materials Project", "solid AlP from the Materials Project"]}, "unpaired_electrons": {"+2": 1, "+1": null, "0": 3, "-1": 2, "-2": 1}}, "bader_charges": {"method": "Bader's partition of r²SCAN's density in our DFT code, on VASP's structures and spins, in units of e. They are usually much smaller than formal charges.", "by_the_cell's_charge": {"+2": {"guest": 0.31, "atom_that_it_replaces": 2.2, "nearest_neighbours": [{"element": "P", "count": 4, "mean_charge": -1.21, "in_the_perfect_crystal": -1.89}]}, "+1": {"guest": 0.3, "atom_that_it_replaces": 2.2, "nearest_neighbours": [{"element": "P", "count": 4, "mean_charge": -1.3, "in_the_perfect_crystal": -1.89}]}, "0": {"guest": 0.48, "atom_that_it_replaces": 2.2, "nearest_neighbours": [{"element": "P", "count": 4, "mean_charge": -1.46, "in_the_perfect_crystal": -1.89}]}, "−1": {"guest": 0.49, "atom_that_it_replaces": 2.2, "nearest_neighbours": [{"element": "P", "count": 4, "mean_charge": -1.57, "in_the_perfect_crystal": -1.89}]}, "−2": {"guest": 0.28, "atom_that_it_replaces": 2.2, "nearest_neighbours": [{"element": "P", "count": 4, "mean_charge": -1.61, "in_the_perfect_crystal": -1.89}]}}}, "second_code": {"method": "Our DFT code repeated the stable states in r²SCAN as single points on VASP's structures and spins, with its own PAW files and its own energies of the elements. It then searched each for a lower electronic state, with the spin free and the atoms held. The structures, the band edges, any change in a larger supercell and any hydrogen-like estimate are taken from the first calculation, so those aren't checked.", "levels_above_valence_band": {"(+2/+1)": {"VASP_eV": 0.09, "dft_eV": 0.09, "difference_as_percent_of_the_gap": 0.0}, "(+1/0)": {"VASP_eV": 0.25, "dft_eV": 0.23, "difference_as_percent_of_the_gap": -0.9}, "(0/−1)": {"VASP_eV": 1.0, "dft_eV": 0.99, "difference_as_percent_of_the_gap": -0.4}, "(−1/−2)": {"VASP_eV": 2.07, "dft_eV": 2.08, "difference_as_percent_of_the_gap": 0.3}}, "formation_energy_from_the_elements_in_mid_gap": {"VASP_eV": 2.28, "dft_eV": 2.25, "difference_as_percent": -1.7}, "search_by_charge": {"+2": "It found no state more than 0.05 eV lower.", "+1": "It found no state more than 0.05 eV lower.", "0": "It found no state more than 0.05 eV lower.", "−1": "It found no state more than 0.05 eV lower.", "−2": "It found no state more than 0.05 eV lower."}}, "g0w0": {"method": "Our DFT code ran G₀W₀ from r²SCAN, without spin–orbit coupling, on the host's own cell, with a k-mesh of 3×3×3, and on the defect's closed shells, with the supercell's 48 sites and one k-point. A closed shell's quasiparticle gives the level with the atoms held, and our own code corrects that for the cell's size, taking its charge as a point. VASP's energy of the relaxation that follows is added where an electron leaves, and subtracted where one arrives. A level that takes several electrons at once is the mean of its steps. These levels weren't converged in the cell's size or checked against measurements, and a d or f level can depend strongly on the functional from which G₀W₀ starts.", "host's_gap_eV": 2.68, "levels": {"(+2/+1)": {"r²SCAN's_level_as_percent_of_HSE06's_gap": 4, "doubt": "Our DFT code warned of this quasiparticle, or it mixes several of r²SCAN's orbitals.", "G₀W₀'s_level_above_its_valence_band_eV": 0.2, "as_percent_of_its_gap": 7, "steps": [{"from_charge": 1, "to_charge": 2, "G₀W₀'s_level_with_the_atoms_held_eV": -0.12, "r²SCAN's_relaxation_energy_eV": 0.09, "change_in_a_larger_supercell_eV": 0.22}]}}}}, "HSE06": {"method": {"name": "HSE06 supercell at one k-point, with the atoms relaxed from where r²SCAN left them after a search in PBEsol, and also from where the other hybrid did, and corrected for its size, with r²SCAN's changes of energy in a larger supercell of 96 atoms", "program": "Our DFT code, after the semilocal runs in VASP 6.6.1, with our own scripts for the search, the relaxations and the size correction", "known_error": "As it's run here, against 45 measured levels of 3d metals on a site (19 in Si or Ge), this method was 0.18 eV off on average, or 16% of the gap (101% at worst), where guessing mid-gap is 24% off. Any that it didn't find in the gap (7) count as at its edge. That missed our pass mark, since it often mistook the change from one guest to another. As it's run here, 30 levels of 3d metals were 0.18 eV from measured ones on average, or 21% of their mean depth. Any that it didn't find in the gap (5) count as at its edge. The tests of the method as it's run here weren't blind: the calculation, and our rules for which values count, were refined after results on those cases had been seen, though nothing was fitted to them."}, "values": {"host_band_gap_eV": 2.4, "stable_charges": [0, -1, -2], "transition_levels": [{"charges": "0/-1", "above_valence_band_eV": 0.59, "below_conduction_band_eV": 1.81}, {"charges": "-1/-2", "above_valence_band_eV": 2.07, "below_conduction_band_eV": 0.33}]}}, "DD-RSH-CAM": {"method": {"name": "DD-RSH-CAM supercell at one k-point, with the atoms relaxed from where r²SCAN left them after a search in PBEsol, and also from where the other hybrid did, and corrected for its size, with r²SCAN's changes of energy in a larger supercell of 96 atoms", "program": "Our DFT code, after the semilocal runs in VASP 6.6.1, with our own scripts for the search, the relaxations and the size correction", "known_error": "As it's run here, against 42 measured levels of 3d metals on a site (19 in Si or Ge), this method was 0.23 eV off on average, or 19% of the gap (89% at worst), where guessing mid-gap is 24% off. Any that it didn't find in the gap (7) count as at its edge. That missed our pass mark, since it often mistook the change from one guest to another. It gave no value for 3 more. As it's run here, 27 levels of 3d metals were 0.44 eV from measured ones on average, or 51% of their mean depth. We count that as a miss. Any that it didn't find in the gap (7) count as at its edge. It gave no value for 3 more, which may be the harder ones. The tests of the method as it's run here weren't blind: the calculation, and our rules for which values count, were refined after results on those cases had been seen, though nothing was fitted to them."}, "values": {"host_band_gap_eV": 2.55, "stable_charges": [1, 0, -1], "transition_levels": [{"charges": "+1/0", "above_valence_band_eV": 0.04, "below_conduction_band_eV": 2.5}, {"charges": "0/-1", "above_valence_band_eV": 0.38, "below_conduction_band_eV": 2.17}], "capture_of_a_carrier": {"charge_before": 0, "captures": "electron", "zero_phonon_line_eV": 2.17, "relaxation_energy_eV": 0.17, "mean_phonon_energy_meV": 35, "huang_rhys_factor": 4.8, "classical_barrier_to_nonradiative_capture_eV": 5.97, "emission_peak_if_radiative_eV": 2.0, "emission_width_at_300_K_eV": 0.23}}}}, "formation_energy_from_the_elements_in_mid_gap": {"about": "The guest comes from its element at 0 K, and any atom that it replaces returns to its own, so no compound limits their chemical potentials. The Fermi level is in the middle of HSE06's gap, and each method has its own lowest charge there. The elements have r²SCAN's structures and magnetic orders in each method, but for weak moments and moves worth under 0.05 eV, and any change that r²SCAN found in a larger supercell is added in each. Unless it's noted otherwise, the r²SCAN and rev-vdW-DF2 values are VASP's, shifted by our DFT code's difference from it on single points in r²SCAN. The HSE06 value comes from the same code and supercells as its levels, with no dispersion forces. The rev-vdW-DF2 value comes from single points in VASP on r²SCAN's structures and spins, at each charge within 0.5 eV of the lowest in r²SCAN. HSE06's and rev-vdW-DF2's formation energies haven't been checked against measurements. HSE06's value rests on elemental Ni, and a hybrid is poorly suited to a magnetic metal.", "r²SCAN": {"program": "VASP, shifted towards our DFT code", "charge": -1, "energy_eV": 2.25}, "HSE06": {"program": "our DFT code", "charge": -1, "energy_eV": 1.73, "by_charge_with_fermi_level_at_valence_band_top_eV": {"0": 2.34, "−1": 2.93, "−2": 5.0}}, "rev-vdW-DF2": {"program": "VASP, shifted towards our DFT code", "charge": -1, "energy_eV": 2.34}, "agreement": {"on_the_sign": "they agree", "spread_eV": 0.61, "spread_as_percent_of_the_mean_size": 29}}, "explaining_quantities": {"about": "These are for the first supercell, and the charges that came out stable, except those whose energy is only an estimate. Each functional relaxes from the last one's structure, and stops once it's predicted to gain under 8 meV more (16 in r²SCAN, after its first step), so distances may be a few hundredths of an Å off its own minimum, or still the last one's. One k-point can split bonds that should be equal, by as much as 6% for a soft centre in a narrow gap, and so a splitting of that size doesn't show a real distortion. A guest's move off its site may be false too. Orbitals are Kohn–Sham ones at the supercell's one k-point, which misses the band edges, and count from that functional's own valence-band top with no correction for the cell's charge, so they aren't transition levels. The nearest atoms needn't all be bonded.", "host_band_edges_on_r²SCAN's_structure_with_the_mean_potentials_aligned": {"r²SCAN": {"valence_band_top_eV": 0.0, "conduction_band_bottom_eV": 2.06}, "HSE06": {"valence_band_top_eV": -0.28, "conduction_band_bottom_eV": 2.12}}, "host_static_permittivity_in_r²SCAN_principal_values": [10.2, 10.2, 10.2], "r²SCAN": {"moments_and_shares": "within VASP's atomic spheres", "nearest_atoms_of_the_replaced_atom_Å": {"P": [2.38, 2.38, 2.38, 2.38]}, "by_charge": {"+2": {"nearest_atoms_Å": {"P": [2.22, 2.22, 2.23, 2.23]}, "guest_off_its_site_Å": 0.01, "largest_move_of_a_host_atom_Å": 0.22, "the_cell's_moment_μB": 1, "moment_on_the_guest_μB": 0.4, "highest_filled_orbital": {"eV": -0.32, "percent_on_the_guest": 18}, "lowest_empty_orbital": {"eV": -0.01, "percent_on_the_guest": 42}}, "+1": {"is_settled": false, "nearest_atoms_Å": {"P": [2.22, 2.23, 2.25, 2.25]}, "guest_off_its_site_Å": 0.08, "largest_move_of_a_host_atom_Å": 0.24, "the_cell's_moment_μB": 0, "highest_filled_orbital": {"eV": -0.07, "percent_on_the_guest": 41}, "lowest_empty_orbital": {"eV": 0.39, "percent_on_the_guest": 46}}, "0": {"nearest_atoms_Å": {"P": [2.28, 2.28, 2.28, 2.28]}, "guest_off_its_site_Å": 0.0, "largest_move_of_a_host_atom_Å": 0.11, "the_cell's_moment_μB": 3, "moment_on_the_guest_μB": 1.33, "highest_filled_orbital": {"eV": -0.05, "percent_on_the_guest": 28}, "lowest_empty_orbital": {"eV": 0.54, "percent_on_the_guest": 66}}, "-1": {"nearest_atoms_Å": {"P": [2.3, 2.3, 2.33, 2.34]}, "guest_off_its_site_Å": 0.13, "largest_move_of_a_host_atom_Å": 0.14, "the_cell's_moment_μB": 2, "moment_on_the_guest_μB": 1.22, "highest_filled_orbital": {"eV": 0.4, "percent_on_the_guest": 60}, "lowest_empty_orbital": {"eV": 1.39, "percent_on_the_guest": 77}}, "-2": {"nearest_atoms_Å": {"P": [2.26, 2.26, 2.27, 2.27]}, "guest_off_its_site_Å": 0.01, "largest_move_of_a_host_atom_Å": 0.14, "the_cell's_moment_μB": 1, "moment_on_the_guest_μB": 0.72, "highest_filled_orbital": {"eV": 1.38, "percent_on_the_guest": 75}, "lowest_empty_orbital": {"eV": 2.0, "percent_on_the_guest": 79}}}}, "HSE06": {"moments_and_shares": "Hirshfeld's and Voronoi's, in our DFT code", "nearest_atoms_of_the_replaced_atom_Å": {"P": [2.38, 2.38, 2.38, 2.38]}, "by_charge": {"0": {"nearest_atoms_Å": {"P": [2.3, 2.3, 2.31, 2.31]}, "guest_off_its_site_Å": 0.01, "largest_move_of_a_host_atom_Å": 0.09, "the_cell's_moment_μB": 3, "moment_on_the_guest_μB": 1.59, "highest_filled_orbital": {"eV": -0.25, "percent_on_the_guest": 8}, "lowest_empty_orbital": {"eV": 1.24, "percent_on_the_guest": 41}}, "-1": {"nearest_atoms_Å": {"P": [2.34, 2.34, 2.37, 2.37]}, "guest_off_its_site_Å": 0.12, "largest_move_of_a_host_atom_Å": 0.09, "the_cell's_moment_μB": 2, "moment_on_the_guest_μB": 1.52, "highest_filled_orbital": {"eV": 0.0, "percent_on_the_guest": 11}, "lowest_empty_orbital": {"eV": 2.33, "percent_on_the_guest": 59}}, "-2": {"nearest_atoms_Å": {"P": [2.33, 2.33, 2.33, 2.34]}, "guest_off_its_site_Å": 0.01, "largest_move_of_a_host_atom_Å": 0.08, "the_cell's_moment_μB": 1, "moment_on_the_guest_μB": 0.9, "highest_filled_orbital": {"eV": 1.03, "percent_on_the_guest": 46}, "lowest_empty_orbital": {"eV": 2.96, "percent_on_the_guest": 1}}}}, "DD-RSH-CAM": {"moments_and_shares": "Hirshfeld's and Voronoi's, in our DFT code", "nearest_atoms_of_the_replaced_atom_Å": {"P": [2.38, 2.38, 2.38, 2.38]}, "by_charge": {"+1": {"nearest_atoms_Å": {"P": [2.4, 2.41, 2.45, 2.45]}, "guest_off_its_site_Å": 0.13, "largest_move_of_a_host_atom_Å": 0.15, "the_cell's_moment_μB": 0, "moment_on_the_guest_μB": 1.7, "highest_filled_orbital": {"eV": -0.4, "percent_on_the_guest": 2}, "lowest_empty_orbital": {"eV": 0.44, "percent_on_the_guest": 7}}, "0": {"nearest_atoms_Å": {"P": [2.39, 2.39, 2.46, 2.46]}, "guest_off_its_site_Å": 0.01, "largest_move_of_a_host_atom_Å": 0.09, "the_cell's_moment_μB": 3, "moment_on_the_guest_μB": 1.95, "highest_filled_orbital": {"eV": -0.25, "percent_on_the_guest": 6}, "lowest_empty_orbital": {"eV": 0.55, "percent_on_the_guest": 10}}, "-1": {"nearest_atoms_Å": {"P": [2.4, 2.41, 2.43, 2.43]}, "guest_off_its_site_Å": 0.09, "largest_move_of_a_host_atom_Å": 0.08, "the_cell's_moment_μB": 2, "moment_on_the_guest_μB": 1.85, "highest_filled_orbital": {"eV": -0.15, "percent_on_the_guest": 7}, "lowest_empty_orbital": {"eV": 3.04, "percent_on_the_guest": 4}}}}}, "structure": {"host": {"relaxed_in": "r²SCAN", "relaxed_by": "our DFT code", "cell": {"a": 5.579}, "sites": [["In", "1a", 0, 0, 0], ["Al", "3c", 0, 0.5, 0.5], ["P", "4e", 0.261, 0.261, 0.261]], "starting_structure": "an ordered model of a disordered alloy, made by putting other elements into a structure from the Materials Project or the Crystallography Open Database and relaxing it with the learned potential PET-OMat"}, "defect_in_r²SCAN": {"supercell_vectors_Å": [[-5.579, -5.579, 5.579], [-5.579, 5.579, 5.579], [-5.579, 0.0, -11.159]], "the_16_nearest_atoms_from_the_guest_by_charge_Å": {"+2": [["P", 1.46, -1.17, -1.2], ["P", 1.46, 1.2, 1.17], ["P", -1.46, 1.21, -1.17], ["P", -1.46, -1.17, 1.21], ["In", 0.06, -2.69, 2.7], ["In", -0.06, -2.69, -2.71], ["In", 0.01, 2.73, 2.72], ["In", 0.0, 2.73, -2.73], ["Al", -2.83, -2.75, -0.03], ["Al", 2.84, -2.76, 0.03], ["Al", -2.84, -0.03, -2.77], ["Al", 2.84, -0.03, 2.77], ["Al", -2.83, 0.06, 2.8], ["Al", -2.82, 2.81, 0.07], ["Al", 2.83, 0.06, -2.8], ["Al", 2.82, 2.81, -0.07]], "+1, not settled": [["P", 1.51, -1.1, -1.2], ["P", -1.5, -1.09, 1.24], ["P", -1.47, 1.27, -1.13], ["P", 1.46, 1.26, 1.17], ["In", -0.05, -2.6, -2.66], ["In", 0.05, -2.6, 2.68], ["In", -0.02, 2.76, -2.68], ["In", 0.02, 2.76, 2.71], ["Al", -2.85, -2.68, 0.01], ["Al", 2.86, -2.68, 0.02], ["Al", -2.84, 0.04, -2.72], ["Al", 2.83, 0.04, 2.76], ["Al", 2.86, 0.11, -2.79], ["Al", 2.82, 2.85, -0.05], ["Al", -2.85, 0.11, 2.82], ["Al", -2.82, 2.86, 0.08]], "0": [["P", 1.41, 1.27, 1.26], ["P", 1.41, -1.26, -1.27], ["P", -1.41, 1.27, -1.27], ["P", -1.41, -1.27, 1.27], ["In", 0.01, 2.76, 2.76], ["In", 0.01, -2.76, 2.75], ["In", 0.0, -2.76, -2.76], ["In", 0.0, 2.76, -2.77], ["Al", -2.78, -2.77, 0.0], ["Al", -2.77, -0.01, -2.77], ["Al", 2.78, -2.77, 0.0], ["Al", -2.77, 2.78, 0.01], ["Al", 2.78, -0.01, 2.77], ["Al", -2.77, 0.01, 2.77], ["Al", 2.78, 2.78, -0.02], ["Al", 2.78, 0.01, -2.78]], "-1": [["P", 1.5, -1.15, -1.31], ["P", -1.48, -1.14, 1.34], ["P", -1.41, 1.39, -1.22], ["P", 1.4, 1.38, 1.26], ["In", 0.03, -2.62, -2.74], ["In", -0.02, -2.61, 2.77], ["Al", -2.8, -2.63, 0.06], ["Al", 2.81, -2.63, -0.02], ["Al", -2.78, 0.16, -2.72], ["Al", 2.77, 0.16, 2.77], ["In", -0.02, 2.87, -2.71], ["Al", 2.81, 0.11, -2.78], ["In", 0.03, 2.86, 2.75], ["Al", -2.8, 0.11, 2.82], ["Al", 2.76, 2.88, 0.02], ["Al", -2.77, 2.89, 0.02]], "-2": [["P", 1.41, -1.21, -1.28], ["P", -1.41, -1.21, 1.28], ["P", -1.42, 1.22, -1.28], ["P", 1.41, 1.22, 1.28], ["In", -0.04, 2.71, -2.73], ["In", 0.04, 2.71, 2.74], ["In", -0.06, -2.72, 2.74], ["In", 0.06, -2.72, -2.75], ["Al", 2.74, 2.73, 0.03], ["Al", -2.74, 2.73, -0.03], ["Al", 2.76, -2.72, -0.04], ["Al", -2.76, -2.72, 0.05], ["Al", -2.77, 0.05, -2.78], ["Al", 2.77, 0.05, 2.78], ["Al", 2.79, -0.04, -2.77], ["Al", -2.79, -0.04, 2.77]]}}}, "notes": {"on all the methods": ["Charges from +3 to −3 were calculated, in a supercell of 48 atoms whose images lie 9.7 Å apart. There, at one mean-value k-point, away from Γ, VASP relaxed 57 defect structures with PBEsol, and then, with r²SCAN, the best at each charge that the defect held. A relaxation stops, often at its first step in the second functional, once it is predicted to gain under 4 meV more in the first or 8 meV in the second (16 after its first step), and that gain is counted. One that runs out of steps may have up to 50 meV left. The size correction (after Kumagai and Oba) uses a static permittivity of 10.2. Of the structures in PBEsol, 24 began from random distortions, at charges of +2, +1, 0, −1, −2 and −3. Where PBEsol left other forms near the best there, the lowest few were relaxed in r²SCAN too. That stage found no clearly lower state that is counted.", "Only the nearest neighbours are listed, so longer bonds may be left out.", "Every value leaves out spin–orbit coupling, which in r²SCAN narrows the host's gap by 0.04 eV (2%).", "The host was relaxed with its symmetry kept. On a coarser k-mesh that both codes took, VASP's gap with the supercell's PAW files differs from our DFT code's in HSE06 by +0.001 eV (+0.1%), and in DD-RSH-CAM by +0.004 eV (+0.1%).", "DD-RSH-CAM's share of exact exchange comes from the electronic permittivity in r²SCAN, and wasn't made self-consistent. Fitted to the screening in the random-phase approximation on r²SCAN's bands, its inverse range is 1.23 Å⁻¹.", "The search can still miss a lower structure. In 91 settled defects of a random sample, twelve further random starting structures at each charge that they held lowered the least energy at some Fermi level by over 0.1 eV in 11, in r²SCAN's first supercell. The median of those falls was 0.4 eV (17% of the gap), and the largest 1.9 eV. Counting unstable charges too, 27 of 424 states fell by over 0.1 eV. This record's values include no such further random structures.", "To scale any error here, 0.1 eV is 4.2% of this crystal's gap in HSE06. The tests and other runs of ours that the methods' notes cite mostly used earlier builds of the programs."], "on r²SCAN": ["Aligned by the mean electrostatic potential, HSE06's valence-band top lies 0.28 eV below r²SCAN's, and its conduction-band bottom 0.06 eV above r²SCAN's, whose gap is 2.06 eV with the supercell's settings. Unless it is said below, a deep level stays put while those edges move, so its depth changes by that edge's shift.", "With r²SCAN, VASP also relaxed the states that are stable or nearly so in a larger supercell, of 96 atoms whose images lie 13.7 Å apart, and corrected them likewise. That changed their energies by −0.36 eV at +2, −0.14 eV at +1, −0.08 eV at 0, +0.01 eV at −1 and −0.04 eV at −2. The results include those changes, while the structures and the relaxation that follows a capture are the first cell's. Any other charge takes the change of the nearest one that was repeated. Counting from the valence-band top, the first cell alone gave (+1/0) at 0.19 eV; (0/−1) at 0.91 eV; (−1/−2) at 2.11 eV. A still larger cell might move (+2/+1) by up to as much again, either way.", "At a charge of −1, with two unpaired electrons and 78% of the atoms' spin on one Ni, it has 4 P at 2.30 to 2.34 Å, where Al had 4 P at 2.38 Å. At a charge of −2, with one unpaired electron and 85% of the atoms' spin on one Ni, it has 4 P at 2.26 Å, where Al had 4 P at 2.38 Å. At a charge of 0, with three unpaired electrons and 63% of the atoms' spin on one Ni, it has 4 P at 2.28 Å, where Al had 4 P at 2.38 Å. At a charge of +1, it has 4 P at 2.22 to 2.25 Å, where Al had 4 P at 2.38 Å. At a charge of +2, with one unpaired electron and 57% of the atoms' spin on one Ni, it has 4 P at 2.23 Å, where Al had 4 P at 2.38 Å.", "These energies put the crystal 12 meV per atom above its competing phases of other formulas, which is within the functional's error, so it is taken as level with them, which narrows the chemical potentials' range or fixes them.", "At a charge of 0 the defect can capture an electron from the conduction-band bottom, which frees 1.40 eV. Of that relaxation, 0.05 eV is the correction for the cell's size, mostly for the ions' polarisation beyond it. The motion and its forces are only those within the cell. By the forces that set off that motion, the phonons' mean energy is 31 meV, and so the Huang–Rhys factor is 6.8. That makes the band 0.19 eV wide at half its height in the cold, and 0.26 eV at 300 K. The two states' parabolas cross 1.7 eV up, which is the classical barrier to capture without light. Any error in HSE06's gap passes into these energies. Stiff modes rule the phonons' mean energy, so the Huang–Rhys factor is a lower bound. This isn't the light of a transition within Ni's own d or f shells, which wasn't calculated. In our tests of an earlier version of this method in GaN, emission peaks were 0.15 to 0.9 eV too low, or 4 to 26% of its gap.", "Where Ni has a partly filled d or f shell, its levels are less sure, since r²SCAN misplaces such a shell. The spin isn't settled, since in the first supercell, with two unpaired electrons the charge of +1 lies only about 0.02 eV higher than with none. That near the valence-band top, and at so high a charge, (+2/+1) may not lie in the gap at all, given the error of the correction for the cell's size.", "These numbers aren't settled, and are only for information. With the Fermi level at the valence-band top, the formation energy came out at 2.15 eV at a charge of +3.", "The size correction reaches 1.7 eV in the first supercell, so the energy at a charge of −3 is less sure. The level (+2/+1) lies inside r²SCAN's own valence band, and would leave the gap if it moved with that edge to HSE06's. The level (+1/0) lies inside r²SCAN's own valence band, and would leave the gap if it moved with that edge to HSE06's. The charge +1 is stable by only 0.08 eV, which is within this method's error, so it may not be stable at all. HSE06 often makes so wide a gap too narrow, by a few tenths of an eV or, in the widest, by over 2 eV, so levels may lie further from one edge or both than is given, and one just inside the true gap may be missed. The edges' error also passes into the formation energies of charged states, and of those with a shallow or localised carrier.", "The chemical potentials rest on energies at 0 K in r²SCAN, by our DFT code, of the elements, the host and any competing phases, each relaxed within its symmetry and searched for lower magnetic states in small cells. Those phases were picked from lists of known and predicted crystals by earlier calculations and learned potentials' estimates, so one may have been missed. Unmeasured cells that seem to be only the host with a little of the guest weren't counted."], "on HSE06": ["Our DFT code then relaxed the perfect cell and eleven of the defect's structures in HSE06, on the same lattice. The perfect cell's atoms moved by up to 0.01 Å, which gained 0.00 eV, and the defect's structures were given the same moves beforehand. The valence-band top and the gap of 2.40 eV are HSE06's by our DFT code for the crystal's own cell, whose atoms were relaxed likewise, but on a k-mesh and with its symmetry kept. That hardly changed the gap.", "At each structure's end our DFT code searched for a lower electronic state, with the net spin free. The atoms were held in that search, so it can miss a state that is lower only once they have moved. At a charge of +1 the state that counts is that search's, with opposed moments and no net spin, and lies 0.07 eV below the state with no net spin from which the search began, which is part of its gain on relaxing.", "At a charge of +1 the defect was also relaxed from the structure and spin that it has in DD-RSH-CAM, which gave no clearly lower state that it holds tightly. At a charge of 0 the defect was also relaxed from the structure and spin that it has in DD-RSH-CAM, which gave no clearly lower state that it holds tightly.", "With r²SCAN, VASP also relaxed the states that are stable or nearly so in a larger supercell, of 96 atoms whose images lie 13.7 Å apart, and corrected them likewise. That changed their energies by −0.36 eV at +2, −0.14 eV at +1, −0.08 eV at 0, +0.01 eV at −1 and −0.04 eV at −2. HSE06 wasn't run in that cell, and its energies at those charges are given the same changes. A still larger cell might move a level by up to as much again, either way. Any other charge takes the change of the nearest one that was repeated.", "No positive state was found to be stable in the gap (though the crossing (+1/0) lies only 0.05 eV inside the valence band).", "Counting from the valence-band top, the study from r²SCAN's energies, in the same gap, has (+2/+1) at 0.09 eV; (+1/0) at 0.25 eV; (0/−1) at 1.00 eV; (−1/−2) at 2.07 eV.", "At a charge of −1, with two unpaired electrons and 76% of the atoms' spin on one Ni, it has 4 P at 2.34 to 2.37 Å, where Al had 4 P at 2.38 Å. At a charge of 0, with three unpaired electrons and 53% of the atoms' spin on one Ni, it has 4 P at 2.31 Å, where Al had 4 P at 2.38 Å. At a charge of −2, with one unpaired electron and 88% of the atoms' spin on one Ni, it has 4 P at 2.33 Å, where Al had 4 P at 2.38 Å.", "The defect's own relaxation in HSE06 gained 0.01 eV at +3, 0.01 eV at +2, 0.08 eV at +1, 0.02 eV at 0, 0.02 eV at −1, 0.07 eV at −2 and 0.01 eV at −3.", "The atoms then move, by 1.6 amu^½ Å in mass-weighted distance, and give 0.21 eV to phonons, so the emission peaks at 1.60 eV. Of that relaxation, 0.06 eV is the correction for the cell's size, mostly for the ions' polarisation beyond it. The motion and its forces are only those within the cell. By the forces that set off that motion, the phonons' mean energy is 38 meV, and so the Huang–Rhys factor is 5.4. That makes the band 0.21 eV wide at half its height in the cold, and 0.26 eV at 300 K. The two states' parabolas cross 3.1 eV up, which is the classical barrier to capture without light. Any error in HSE06's gap passes into these energies. Stiff modes rule the phonons' mean energy, so the Huang–Rhys factor is a lower bound. This isn't the light of a transition within Ni's own d or f shells, which wasn't calculated. This hybrid's light, as it's calculated here, wasn't checked against measurement.", "Where Ni has a partly filled d or f shell, its levels are less sure, since its starting structures and spins come from semilocal functionals, and a hybrid too can misplace such a shell.", "HSE06 often makes so wide a gap too narrow, by a few tenths of an eV or, in the widest, by over 2 eV, so levels may lie further from one edge or both than is given, and one just inside the true gap may be missed."], "on DD-RSH-CAM": ["Our DFT code then relaxed the perfect cell and twelve of the defect's structures in DD-RSH-CAM, on the same lattice. The perfect cell's atoms hardly moved. The valence-band top and the gap of 2.55 eV are DD-RSH-CAM's by our DFT code for the crystal's own cell, whose atoms were relaxed likewise, but on a k-mesh and with its symmetry kept. That hardly changed the gap. DD-RSH-CAM's share of exact exchange falls from 100% at short range to 13% at long range, which is the inverse of the crystal's electronic permittivity, and is half way between at 0.4 Å.", "At each structure's end our DFT code searched for a lower electronic state, with the net spin free. The atoms were held in that search, so it can miss a state that is lower only once they have moved. At a charge of +3 it found a state 1.73 eV lower, with a net moment of 0.0 μB, which isn't counted, since a carrier is in a band or a wide orbital there, which gains too much by exchange with itself in so small a cell. At a charge of +1 the state that counts is that search's, with opposed moments and no net spin, and lies 1.96 eV below the state with no net spin from which the search began, which is part of its gain on relaxing. At a charge of −3 that search didn't finish.", "At a charge of +2 the defect was also relaxed from the structure and spin that it has in HSE06, which gave no clearly lower state that it holds tightly. At a charge of +1 the defect was also relaxed from the structure and spin that it has in HSE06, which gave no clearly lower state that it holds tightly. At a charge of 0 the defect was also relaxed from the structure and spin that it has in HSE06, which gave no clearly lower state that it holds tightly.", "With r²SCAN, VASP also relaxed the states that are stable or nearly so in a larger supercell, of 96 atoms whose images lie 13.7 Å apart, and corrected them likewise. That changed their energies by −0.36 eV at +2, −0.14 eV at +1, −0.08 eV at 0, +0.01 eV at −1 and −0.04 eV at −2. DD-RSH-CAM wasn't run in that cell, and its energies at those charges are given the same changes. A still larger cell might move a level by up to as much again, either way. Any other charge takes the change of the nearest one that was repeated.", "As the Fermi level rises through the gap, the defect's charge goes from +1 to 0, then −1. (+1/0) lies 0.04 eV above the valence-band top and 2.50 eV below the conduction-band bottom. (0/−1) lies 0.38 eV above the valence-band top and 2.17 eV below the conduction-band bottom.", "Counting from the valence-band top, the study from r²SCAN's energies, in HSE06's gap of 2.4 eV, has (+2/+1) at 0.09 eV; (+1/0) at 0.25 eV; (0/−1) at 1.00 eV; (−1/−2) at 2.07 eV. That puts (+2/+1) 2.31 eV, (+1/0) 2.15 eV, (0/−1) 1.40 eV and (−1/−2) 0.33 eV below HSE06's conduction-band bottom.", "At a charge of −1, with two unpaired electrons and 93% of the atoms' spin on one Ni, it has 4 P at 2.42 Å, where Al had 4 P at 2.38 Å. At a charge of 0, with three unpaired electrons and 65% of the atoms' spin on one Ni, it has 4 P at 2.39 to 2.46 Å, where Al had 4 P at 2.38 Å. At a charge of +1, it has 4 P at 2.40 to 2.45 Å, where Al had 4 P at 2.38 Å.", "In DD-RSH-CAM some of the charge is in a band at a charge of +2, so that state is left out.", "The defect's own relaxation in DD-RSH-CAM gained 0.14 eV at +3, 2.08 eV at +1, 0.40 eV at 0, 0.20 eV at −1, 0.20 eV at −2 and 0.01 eV at −3.", "At a charge of 0 the defect can capture an electron from the conduction-band bottom, which frees 2.17 eV. The atoms then move, by 1.6 amu^½ Å in mass-weighted distance, and give 0.17 eV to phonons, so the emission peaks at 2.00 eV. Of that relaxation, 0.05 eV is the correction for the cell's size, mostly for the ions' polarisation beyond it. The motion and its forces are only those within the cell. By the forces that set off that motion, the phonons' mean energy is 35 meV, and so the Huang–Rhys factor is 4.8. That makes the band 0.18 eV wide at half its height in the cold, and 0.23 eV at 300 K. The two states' parabolas cross 6.0 eV up, which is the classical barrier to capture without light. Any error in DD-RSH-CAM's gap passes into these energies. Stiff modes rule the phonons' mean energy, so the Huang–Rhys factor is a lower bound. This isn't the light of a transition within Ni's own d or f shells, which wasn't calculated. This hybrid's light, as it's calculated here, wasn't checked against measurement.", "Where Ni has a partly filled d or f shell, its levels are less sure, since its starting structures and spins come from semilocal functionals, and a hybrid too can misplace such a shell.", "The level (+1/0) lies so near the valence-band top that the charge +1 may not be stable."]}, "run_times": ["HSE06 single point, with a search for lower states, in our DFT code, 2 runs (48 atoms): 131 to 1,285 s each on 8 vCPUs (Intel Xeon).", "HSE06 relaxation, with a search for lower states, in our DFT code, 13 runs (48 atoms): 143 to 2,466 s each on 8 vCPUs (AMD EPYC, Intel Xeon).", "HSE06 band edges of the host in our DFT code, 2 runs (8 atoms): 6 to 10 s each on 16 vCPUs (AMD EPYC, Intel Xeon).", "HSE06 relaxation of the host's own cell in our DFT code (8 atoms): 13 s on 8 vCPUs (AMD EPYC).", "DD-RSH-CAM single point, with a search for lower states, in our DFT code, 2 runs (48 atoms): 297 to 1,708 s each on 8 vCPUs (Intel Xeon).", "DD-RSH-CAM relaxation, with a search for lower states, in our DFT code, 14 runs (48 atoms): 64 to 4,160 s each on 8 vCPUs (AMD EPYC, Intel Xeon).", "DD-RSH-CAM band edges of the host in our DFT code, 2 runs (8 atoms): 11 to 21 s each on 16 vCPUs (Intel Xeon).", "DD-RSH-CAM relaxation of the host's own cell in our DFT code (8 atoms): 36 s on 8 vCPUs (Intel Xeon).", "HSE06 single point of a reference in our DFT code, 2 runs (1 atoms): 7 to 94 s each on 8 vCPUs (AMD EPYC).", "r²SCAN single point, with a search for lower states, in our DFT code, 6 runs (48 atoms): 49 to 155 s each on 8 vCPUs (AMD EPYC, Intel Xeon).", "r²SCAN single point of a reference in our DFT code, 2 runs (1 atoms): 4 s each on 8 vCPUs (AMD EPYC).", "G₀W₀ of the host in our DFT code (8 atoms): 19 s on 16 vCPUs (Intel Xeon).", "G₀W₀ of a doped supercell in our DFT code (48 atoms): 87 s on 16 vCPUs (Intel Xeon)."]}